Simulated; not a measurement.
{"formula": "CuAsO2", "space_group": "C2", "property": "band gap", "method": {"name": "HSE06, without phonons or spin–orbit coupling, but for the values that name the coupling", "program": "dft", "known_error": "In our tests on 80 compounds of Cu or Ag, HSE06 missed the measured gap by 0.35 eV on average, and was usually too narrow."}, "notes": ["HSE06's band edges were sought on its k-mesh, at points where the ground state's bands lie at or near their edges, and where its own levels pointed to a narrower gap. So a place that symmetry doesn't fix is usually taken from those bands, and is only rough.", "Coordinates of k are in the reciprocal axes of the conventional cell.", "The remaining notes are on the crystal's structure and ground state.", "r²SCAN binds monovalent Cu in oxides too weakly against divalent Cu and the metal, by about 0.1 eV for each Cu atom in our test against measurement. So it makes Cu₂O unstable against CuO and Cu, though the real one is stable."], "structure": {"cell": {"a": 8.594, "b": 4.775, "c": 6.131, "beta": 111.03}, "sites": [["Cu", "4c", 0.1318, 0, 0.3233], ["As", "4c", 0.1462, 0.9941, 0.8204], ["O", "4c", 0.2426, 0.3825, 0.3442], ["O", "4c", 0.2411, 0.3423, 0.8921]], "relaxed_in": "r²SCAN", "starting_structure": "a calculated one from the Alexandria database"}, "values": {"band_gap_eV": 3.29, "gap_type": "indirect", "valence_top_at": "zone-boundary point k = (1, 0, 0)", "conduction_bottom_at": "near k = (0.5, 0, 0.22)", "least_direct_gap_eV": 3.51, "least_direct_gap_at": "zone-boundary point k = (1, 0, 0)", "band_gap_with_spin_orbit_eV": 3.25}, "ground_state": {"method": "r²SCAN", "program": "dft", "energy_above_hull_meV_per_atom": 73, "band_gap_eV": 2.21, "magnetic_order": "none"}, "notes_on_the_results": {"notes": ["The gap with spin–orbit coupling is HSE06's, less the 0.04 eV that the coupling takes from the gap in r²SCAN on this structure."]}, "run_times": {"this_property": ["HSE06 single point with band energies (8 atoms, 100 k-points, bands at 4 k-points): 25 s on 16 vCPUs (AMD EPYC).", "r²SCAN+SOC single point with band energies (8 atoms, 72 k-points, with a search for the band edges over many further k-points): 18 s on 16 vCPUs (AMD EPYC).", "Together these used 11 vCPU-minutes.", "Of these, the runs added for a study of the band edges with spin–orbit coupling (methods run: r²SCAN+SOC) used 4.8 vCPU-minutes.", "A calculation may also rest on runs that weren't added for it."]}}